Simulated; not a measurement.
{"formula": "CdTe", "space_group": "F-43m", "property": "a dopant's or impurity's charge states, levels and formation energy", "of": {"defect": "interstitial Mg"}, "series": ["Guests between the atoms in CdTe (F-43m)", "Mg between the atoms in different crystals"], "results": {"r²SCAN+rVV10": {"method": {"name": "r²SCAN+rVV10 supercell at one k-point, searched from several starting structures in PBEsol, with more supplied afterwards, corrected for its size, and set against HSE06's band edges, with the energies of the states that are stable or nearly so from a larger supercell of 128 atoms at four k-points", "program": "VASP 6.6.1 for the supercells and the alignment of the band edges, and our DFT code for the host's permittivities, gap in HSE06 and competing phases, with our own scripts for the search, the relaxations and the size correction", "known_error": "As it's run here, against 10 measured levels of interstitials (all in Si or Ge), this method was 0.08 eV off on average, or 7% of the gap (18% at worst), where guessing mid-gap is 27% off. Any that it didn't find in the gap (2) count as at its edge. That passed our mark. The tests of the method as it's run here weren't blind: the calculation, and our rules for which values count, were refined after results on those cases had been seen, though nothing was fitted to them. Formation energies were checked only for 8 interstitial 3d metals in Si, and were 0.43 eV (16%) from measured ones on average, and mostly too low.", "formation_energies": "They are VASP's, all lowered by 0.06 eV, which is our DFT code's difference from it on single points at a charge of +2, each with its own elements. That is because VASP's PAW files here are lighter."}, "values": {"host_band_gap_in_HSE06_eV": 1.57, "stable_charges": [2, 0], "further_charges_may_be_stable": true, "transition_levels": [{"charges": "+2/0", "above_valence_band_eV": 1.39, "below_conduction_band_eV": 0.19}], "formation_energy_with_fermi_level_at_valence_band_top_eV": {"+2": -0.84, "+1": 0.61, "0": 1.93}, "formation_energy_with_fermi_level_in_mid_gap_eV": 0.73, "growth_for_these_energies": {"favours_the_defect": "most", "chemical_potentials_from_elements_at_0_K_eV": {"Mg": -1.02}, "in_equilibrium_with": ["elemental Cd", "solid MgTe from the Materials Project"]}, "capture_of_a_carrier": {"check_of_the_relaxation_energy": {"method": "r²SCAN+rVV10 in VASP, on its own structures, corrected for each cell's size", "in_the_first_supercell_at_one_k_point_eV": 0.22, "in_128_atoms_with_four_k_points_eV": 0.22}, "charge_before": 0, "captures": "hole", "zero_phonon_line_eV": 1.32, "relaxation_energy_eV": 0.22, "mean_phonon_energy_meV": 18, "huang_rhys_factor": 12.6, "classical_barrier_to_nonradiative_capture_eV": 1.37, "emission_peak_if_radiative_eV": 1.1, "emission_width_at_300_K_eV": 0.26}}, "bader_charges": {"method": "Bader's partition of r²SCAN+rVV10's density in our DFT code, on VASP's structures and spins, in units of e. They are usually much smaller than formal charges.", "by_the_cell's_charge": {"+2": {"guest": 1.62, "nearest_neighbours": [{"element": "Cd", "count": 6, "mean_charge": 0.6, "in_the_perfect_crystal": 0.61}, {"element": "Te", "count": 4, "mean_charge": -0.85, "in_the_perfect_crystal": -0.61}]}, "0": {"guest": 1.6, "nearest_neighbours": [{"element": "Cd", "count": 1, "mean_charge": -0.07, "in_the_perfect_crystal": 0.61}, {"element": "Te", "count": 4, "mean_charge": -0.82, "in_the_perfect_crystal": -0.61}]}}}, "second_code": {"method": "Our DFT code repeated the stable states in r²SCAN+rVV10 as single points on VASP's structures and spins, with its own PAW files and its own energies of the elements. It then searched each for a lower electronic state, with the spin free and the atoms held. The structures, the band edges, any change in a larger supercell and any hydrogen-like estimate are taken from the first calculation, so those aren't checked.", "levels_above_valence_band": {"(+2/0)": {"VASP_eV": 1.39, "dft_eV": 1.41, "difference_as_percent_of_the_gap": 1.6}}, "formation_energy_from_the_elements_in_mid_gap": {"VASP_eV": -0.23, "dft_eV": -0.29, "difference_as_percent": -25.7}, "search_by_charge": {"+2": "It found no state more than 0.05 eV lower.", "0": "It found no state more than 0.05 eV lower."}}}, "HSE06": {"method": {"name": "HSE06 supercell at one k-point, with the atoms relaxed from where r²SCAN+rVV10 left them after a search in PBEsol, and from the structures that were supplied afterwards, and corrected for its size, with r²SCAN+rVV10's changes of energy in a larger supercell of 128 atoms at four k-points", "program": "Our DFT code, after the semilocal runs in VASP 6.6.1, with our own scripts for the search, the relaxations and the size correction", "known_error": "As it's run here, against 9 measured levels of interstitials (all in Si or Ge), this method was 0.13 eV off on average, or 12% of the gap (28% at worst), where guessing mid-gap is 26% off. Any that it didn't find in the gap (2) count as at its edge. That missed our pass mark, since it lacked over a fifth of the levels. It gave no value for 1 more. The tests of the method as it's run here weren't blind: the calculation, and our rules for which values count, were refined after results on those cases had been seen, though nothing was fitted to them."}, "values": {"host_band_gap_eV": 1.57, "stable_charges": [2, 0], "further_charges_may_be_stable": true, "transition_levels": [{"charges": "+2/0", "above_valence_band_eV": 1.51, "below_conduction_band_eV": 0.07}]}}, "DD-RSH-CAM": {"method": {"name": "DD-RSH-CAM supercell at one k-point, with the atoms relaxed from where r²SCAN+rVV10 left them after a search in PBEsol, and from the structures that were supplied afterwards, and corrected for its size, with r²SCAN+rVV10's changes of energy in a larger supercell of 128 atoms at four k-points", "program": "Our DFT code, after the semilocal runs in VASP 6.6.1, with our own scripts for the search, the relaxations and the size correction", "known_error": "As it's run here, against 9 measured levels of interstitials (all in Si or Ge), this method was 0.23 eV off on average, or 20% of the gap (54% at worst), and mostly too high, where guessing mid-gap is 26% off. Any that it didn't find in the gap (2) count as at its edge. That missed our pass mark, since it lacked over a fifth of the levels. It gave no value for 1 more. The tests of the method as it's run here weren't blind: the calculation, and our rules for which values count, were refined after results on those cases had been seen, though nothing was fitted to them."}, "values": {"host_band_gap_eV": 1.96, "stable_charges": [2, 0], "further_charges_may_be_stable": true, "transition_levels": [{"charges": "+2/0", "above_valence_band_eV": 1.73, "below_conduction_band_eV": 0.23}]}}}, "agreement": "The functionals r²SCAN+rVV10, HSE06 and DD-RSH-CAM agree that this defect can turn positive (a donor level), and that it is stable at a charge of +2 and 0. A level counts here however deep it is, and needn't dope the crystal. Further charges may be stable in each. The one level that can be compared is (+2/0): r²SCAN+rVV10, HSE06 and DD-RSH-CAM put it 89%, 96% and 88% of the way up their gaps, and differ by 8% of the gap. These results aren't independent: they share the structures that were supplied, the hybrids otherwise start from r²SCAN+rVV10's structures and spins, or from each other's, and try no other charge, and r²SCAN+rVV10 takes HSE06's band edges.", "formation_energy_from_the_elements_in_mid_gap": {"about": "The guest comes from its element at 0 K, and any atom that it replaces returns to its own, so no compound limits their chemical potentials. The Fermi level is in the middle of HSE06's gap, and each method has its own lowest charge there. The elements have r²SCAN's structures and magnetic orders in each method, but for weak moments and moves worth under 0.05 eV, and any change that r²SCAN found in a larger supercell is added in each. Unless it's noted otherwise, the r²SCAN and rev-vdW-DF2 values are VASP's, shifted by our DFT code's difference from it on single points in r²SCAN. The HSE06 value comes from the same code and supercells as its levels, with no dispersion forces. The rev-vdW-DF2 value comes from single points in VASP on r²SCAN's structures and spins, at each charge within 0.5 eV of the lowest in r²SCAN. HSE06's and rev-vdW-DF2's formation energies haven't been checked against measurements.", "r²SCAN+rVV10": {"program": "VASP, shifted towards our DFT code", "charge": 2, "energy_eV": -0.29}, "HSE06": {"program": "our DFT code", "charge": 2, "energy_eV": -0.18, "by_charge_with_fermi_level_at_valence_band_top_eV": {"+2": -1.75, "0": 1.26}}, "rev-vdW-DF2": {"program": "VASP, shifted towards our DFT code", "charge": 2, "energy_eV": -0.19}, "agreement": {"on_the_sign": "they agree", "spread_eV": 0.11, "spread_as_percent_of_the_mean_size": 50}}, "explaining_quantities": {"about": "These are for the first supercell, and the charges that came out stable, except those whose energy is only an estimate. Each functional relaxes from the last one's structure, and stops once it's predicted to gain under 8 meV more (16 in r²SCAN, after its first step), so distances may be a few hundredths of an Å off its own minimum, or still the last one's. One k-point can split bonds that should be equal, by as much as 6% for a soft centre in a narrow gap, and so a splitting of that size doesn't show a real distortion. A guest's move off its site may be false too. Orbitals are Kohn–Sham ones at the supercell's one k-point, which misses the band edges, and count from that functional's own valence-band top with no correction for the cell's charge, so they aren't transition levels. The nearest atoms needn't all be bonded.", "host_band_edges_on_r²SCAN+rVV10's_structure_with_the_mean_potentials_aligned": {"r²SCAN+rVV10": {"valence_band_top_eV": 0.0, "conduction_band_bottom_eV": 1.17}, "HSE06": {"valence_band_top_eV": -0.25, "conduction_band_bottom_eV": 1.32}}, "host_static_permittivity_in_r²SCAN_principal_values": [10.4, 10.4, 10.4], "r²SCAN+rVV10": {"moments_and_shares": "within VASP's atomic spheres", "by_charge": {"+2": {"no_atom_moved_in_this_functional": true, "nearest_atoms_Å": {"Te": [2.81, 2.82, 2.83, 2.85], "Cd": [3.38, 3.39, 3.39, 3.39, 3.39, 3.4]}, "largest_move_of_a_host_atom_Å": 0.23, "the_cell's_moment_μB": 0, "highest_filled_orbital": {"eV": -0.13, "percent_on_the_guest": 0}, "lowest_empty_orbital": {"eV": 1.93, "percent_on_the_guest": 6}}, "0": {"no_atom_moved_in_this_functional": true, "nearest_atoms_Å": {"Te": [2.77, 2.84, 2.86, 2.87], "Cd": [2.82]}, "largest_move_of_a_host_atom_Å": 2.91, "the_cell's_moment_μB": 0, "highest_filled_orbital": {"eV": 1.13, "percent_on_the_guest": 1}, "lowest_empty_orbital": {"eV": 2.16, "percent_on_the_guest": 1}}}}, "HSE06": {"moments_and_shares": "Hirshfeld's and Voronoi's, in our DFT code", "by_charge": {"+2": {"nearest_atoms_Å": {"Te": [2.78, 2.79, 2.8, 2.81], "Cd": [3.4, 3.41, 3.41, 3.41, 3.41, 3.41]}, "largest_move_of_a_host_atom_Å": 0.2, "the_cell's_moment_μB": 0, "highest_filled_orbital": {"eV": -0.17, "percent_on_the_guest": 0}, "lowest_empty_orbital": {"eV": 2.36, "percent_on_the_guest": 12}}, "0": {"no_atom_moved_in_this_functional": true, "nearest_atoms_Å": {"Te": [2.77, 2.84, 2.86, 2.87], "Cd": [2.82]}, "largest_move_of_a_host_atom_Å": 2.91, "the_cell's_moment_μB": 0, "highest_filled_orbital": {"eV": 1.28, "percent_on_the_guest": 3}, "lowest_empty_orbital": {"eV": 2.61, "percent_on_the_guest": 2}}}}, "DD-RSH-CAM": {"moments_and_shares": "Hirshfeld's and Voronoi's, in our DFT code", "by_charge": {"+2": {"nearest_atoms_Å": {"Te": [2.77, 2.78, 2.79, 2.8], "Cd": [3.41, 3.41, 3.41, 3.41, 3.42, 3.42]}, "largest_move_of_a_host_atom_Å": 0.19, "the_cell's_moment_μB": 0, "highest_filled_orbital": {"eV": -0.18, "percent_on_the_guest": 0}, "lowest_empty_orbital": {"eV": 2.71, "percent_on_the_guest": 14}}, "0": {"nearest_atoms_Å": {"Te": [2.76, 2.83, 2.86, 2.86], "Cd": [2.83]}, "largest_move_of_a_host_atom_Å": 2.91, "the_cell's_moment_μB": 0, "highest_filled_orbital": {"eV": 1.44, "percent_on_the_guest": 3}, "lowest_empty_orbital": {"eV": 2.99, "percent_on_the_guest": 2}}}}}, "structure": {"host": {"relaxed_in": "r²SCAN+rVV10", "relaxed_by": "our DFT code", "cell": {"a": 6.517}, "sites": [["Cd", "4a", 0, 0, 0], ["Te", "4c", 0.25, 0.25, 0.25]], "starting_structure": "a measured one from the Crystallography Open Database"}, "defect_in_r²SCAN+rVV10": {"supercell_vectors_Å": [[9.775, 0.0, -9.775], [0.0, 9.775, -9.775], [9.775, 9.775, 0.0]], "the_16_nearest_atoms_from_the_guest_by_charge_Å": {"+2": [["Te", -1.6, 1.63, 1.64], ["Te", 1.63, 1.59, -1.65], ["Te", 1.63, -1.66, 1.61], ["Te", -1.65, -1.65, -1.63], ["Cd", -3.38, 0.03, 0.03], ["Cd", 0.04, 3.39, -0.01], ["Cd", 3.39, -0.02, -0.02], ["Cd", 0.03, -0.01, 3.39], ["Cd", -0.01, -0.02, -3.39], ["Cd", -0.01, -3.4, -0.02], ["Te", -1.63, 4.87, -1.66], ["Te", -4.88, 1.64, -1.66], ["Te", -4.88, -1.66, 1.65], ["Te", 1.69, 4.88, 1.64], ["Te", -1.63, -1.67, 4.89], ["Te", 4.91, 1.61, 1.63]], "0": [["Te", 1.61, 1.59, 1.6], ["Cd", -1.59, -1.67, -1.61], ["Te", -1.56, 1.79, -1.56], ["Te", -1.63, -1.56, 1.76], ["Te", 1.76, -1.57, -1.63], ["Cd", -3.2, 0.12, -3.22], ["Cd", 0.03, -3.18, 3.32], ["Cd", 0.04, 3.27, 3.25], ["Cd", 3.33, -3.19, 0.03], ["Cd", 3.25, 3.27, 0.03], ["Cd", 3.28, 0.05, 3.27], ["Cd", -3.3, -3.26, 0.16], ["Cd", -3.22, 3.36, 0.06], ["Cd", 0.06, 3.36, -3.23], ["Cd", 3.35, 0.1, -3.24], ["Cd", 0.18, -3.27, -3.32]]}}}, "notes": {"on all the methods": ["Charges from +2 to 0 were calculated, in a supercell of 54 atoms whose images lie 13.8 Å apart. There, at one mean-value k-point, away from Γ, VASP relaxed 62 defect structures with PBEsol, and then, with r²SCAN+rVV10, the best at each charge that the defect held. A relaxation stops, often at its first step in the second functional, once it is predicted to gain under 4 meV more in the first or 8 meV in the second (16 after its first step), and that gain is counted. One that runs out of steps may have up to 50 meV left. The size correction (after Kumagai and Oba) uses a static permittivity of 10.4. Of the structures in PBEsol, 48 began from random places, at charges of +2 and +1, and 14 of these came to no usable end. An earlier best structure at each such charge was also relaxed further in PBEsol, towards a tolerance of 0.2 meV. Where PBEsol left other forms near the best there, the lowest few were relaxed in r²SCAN+rVV10 too. Last, two in PBEsol began from the best structure of a nearby charge. That stage found no clearly lower state that is counted. After all that, two more structures were supplied, since other runs of ours suggested a lower state or a further stable charge. At +1 and 0 there were two that we had reached by relaxations, at this charge or others, from a starting structure with the guest in a host atom's place and that atom beside it. Each was relaxed in r²SCAN+rVV10 in the first supercell and, if it was sound there, in the larger one, which decides. That lowered r²SCAN+rVV10's own state by 0.54 eV at +1 and 1.53 eV at 0. Each form that we had reached so was also tried in PBEsol at any nearby charge where it seemed promising, and only the best were supplied.", "No run was made at a negative charge, since the search stops where PBEsol shows no level of the defect's own for more electrons, so such a state isn't ruled out.", "But for what was supplied, only its likeliest places and some random ones were calculated, so a lower one may have been missed.", "A guest that takes a host atom's site, and leaves that atom between the others, can count as this defect too, but the search often misses such forms. The values aren't compared with those of the two as separate defects, which may cost less.", "At a charge of 0 it has in effect taken one Cd's site in the first supercell, so the atom without a site is the host's.", "Only the nearest neighbours are listed, so longer bonds may be left out.", "Every value leaves out spin–orbit coupling, which in r²SCAN+rVV10 narrows the host's gap by 0.26 eV (22%).", "The host was relaxed with its symmetry kept. On a coarser k-mesh that both codes took, VASP's gap with the supercell's PAW files differs from our DFT code's in HSE06 by −0.092 eV (−5.8%), and in DD-RSH-CAM by −0.060 eV (−3.1%). The conduction-band bottom is set by our DFT code's gap, so depths below it from VASP's cells would change by as much against VASP's own.", "DD-RSH-CAM's share of exact exchange comes from the electronic permittivity in r²SCAN, and wasn't made self-consistent. Fitted to the screening in the random-phase approximation on r²SCAN's bands, its inverse range is 1.14 Å⁻¹.", "The search can still miss a lower structure. In 91 settled defects of a random sample, twelve further random starting structures at each charge that they held lowered the least energy at some Fermi level by over 0.1 eV in 11, in r²SCAN's first supercell. The median of those falls was 0.4 eV (17% of the gap), and the largest 1.9 eV. Counting unstable charges too, 27 of 424 states fell by over 0.1 eV. This record's search had one more round than was tested there, and how often that still misses a structure wasn't measured.", "To scale any error here, 0.1 eV is 6.3% of this crystal's gap in HSE06. The tests and other runs of ours that the methods' notes cite mostly used earlier builds of the programs."], "on r²SCAN+rVV10": ["Aligned by the mean electrostatic potential, HSE06's valence-band top lies 0.25 eV below r²SCAN+rVV10's, and its conduction-band bottom 0.15 eV above r²SCAN+rVV10's, whose gap is 1.17 eV with the supercell's settings. Unless it is said below, a deep level stays put while those edges move, so its depth changes by that edge's shift.", "With r²SCAN+rVV10, VASP also relaxed the states that are stable or nearly so in a larger supercell, of 128 atoms whose images lie 18.4 Å apart, and corrected them likewise. That changed their energies by −0.03 eV at +2, 0.00 eV at +1 and −0.01 eV at 0. In that cell they and the perfect crystal were last relaxed with four k-points in place of one, which by itself changed their energies by up to 0.01 eV. The results include those changes, while the structures and the relaxation that follows a capture are the first cell's. Any other charge takes the change of the nearest one that was repeated. Counting from the valence-band top, the first cell alone gave (+2/0) at 1.38 eV.", "The level (+2/0) takes more than one electron at once, but there the charge +1 lies 0.06 eV higher, so near that a negative U isn't shown.", "At a charge of +2, it has 4 Te at 2.81 to 2.85 Å and 6 Cd at 3.39 Å. At a charge of 0, it has 4 Te at 2.77 to 2.87 Å and 1 Cd at 2.82 Å, and one Cd atom has moved 2.9 Å away from it.", "From its element at 0 K, whatever else that would form, it costs 1.02 eV less.", "At a charge of 0 the defect can capture a hole from the valence-band top, which frees 1.32 eV. The atoms then move, by 3.6 amu^½ Å in mass-weighted distance, and give 0.22 eV to phonons, so the emission peaks at 1.10 eV. Of that relaxation, 0.06 eV is the correction for the cell's size, mostly for the ions' polarisation beyond it. The motion and its forces are only those within the cell. By the forces that set off that motion, the phonons' mean energy is 18 meV, and so the Huang–Rhys factor is 13. That makes the band 0.15 eV wide at half its height in the cold, and 0.26 eV at 300 K. The two states' parabolas cross 1.4 eV up, which is the classical barrier to capture without light. Any error in HSE06's gap passes into these energies. This capture is at the level (+1/0), 1.32 eV above the valence-band top and 0.25 eV below the conduction-band bottom. That isn't among the levels above, since the state at a charge of +1 misses being stable by 0.06 eV where it comes nearest. In that state, with one unpaired electron and 43% of the atoms' spin on one Cd, it has 4 Te at 2.72 to 2.84 Å and 1 Cd at 2.98 Å, and one Cd atom has moved 2.9 Å away from it. Stiff modes rule the phonons' mean energy, so the Huang–Rhys factor is a lower bound. In our tests of an earlier version of this method in GaN, emission peaks were 0.15 to 0.9 eV too low, or 4 to 26% of its gap.", "With the Fermi level less than 0.42 eV above the valence-band top its energy is below zero, so it would form until it had pushed the Fermi level back.", "The chemical potentials rest on energies at 0 K in r²SCAN+rVV10, by our DFT code, of the elements, the host and any competing phases, each relaxed within its symmetry and searched for lower magnetic states in small cells. Those phases were picked from lists of known and predicted crystals by earlier calculations and learned potentials' estimates, so one may have been missed. Unmeasured cells that seem to be only the host with a little of the guest weren't counted."], "on HSE06": ["Our DFT code then relaxed the perfect cell and six of the defect's structures in HSE06, on the same lattice but without dispersion forces. The perfect cell's atoms hardly moved. The valence-band top is the perfect cell's highest level, moved by HSE06's step from its k-point to the true top, and the gap of 1.6 eV is HSE06's by our DFT code.", "At each structure's end our DFT code searched for a lower electronic state, with the net spin free. The atoms were held in that search, so it can miss a state that is lower only once they have moved. For the states that count it found none more than 0.03 eV lower.", "Last, this hybrid relaxed the defect straight from each supplied structure. At +1 and 0 that gave the state that counts, whose gain on relaxing is from there.", "With r²SCAN+rVV10, VASP also relaxed the states that are stable or nearly so in a larger supercell, of 128 atoms whose images lie 18.4 Å apart, and corrected them likewise. That changed their energies by −0.03 eV at +2, 0.00 eV at +1 and −0.01 eV at 0. In that cell they and the perfect crystal were last relaxed with four k-points in place of one, which by itself changed their energies by up to 0.01 eV. HSE06 wasn't run in that cell, and its energies at those charges are given the same changes. Any other charge takes the change of the nearest one that was repeated.", "As the Fermi level rises through the gap, the defect's charge goes from +2 to 0. (+2/0) lies 1.51 eV above the valence-band top and 0.07 eV below the conduction-band bottom. It takes more than one electron at once, but there the charge +1 lies 0.01 eV higher by a hydrogen-like estimate, so near that a negative U isn't shown. No negative state was found to be stable in the gap.", "Counting from the valence-band top, the study from r²SCAN+rVV10's energies, in the same gap, has (+2/0) at 1.38 eV.", "At a charge of +2, it has 4 Te at 2.78 to 2.81 Å. At a charge of 0, it has 4 Te at 2.77 to 2.87 Å and 1 Cd at 2.82 Å, and one Cd atom has moved 2.9 Å away from it.", "The defect's own relaxation in HSE06 gained 0.01 eV at +2, 0.00 eV at +1 and 0.00 eV at 0."], "on DD-RSH-CAM": ["Our DFT code then relaxed the perfect cell and six of the defect's structures in DD-RSH-CAM, on the same lattice but without dispersion forces. The perfect cell's atoms hardly moved. The valence-band top is the perfect cell's highest level, moved by DD-RSH-CAM's step from its k-point to the true top, and the gap of 2.0 eV is DD-RSH-CAM's by our DFT code. DD-RSH-CAM's share of exact exchange falls from 100% at short range to 13% at long range, which is the inverse of the crystal's electronic permittivity, and is half way between at 0.4 Å.", "At each structure's end our DFT code searched for a lower electronic state, with the net spin free. The atoms were held in that search, so it can miss a state that is lower only once they have moved. For the states that count it found none more than 0.03 eV lower.", "Last, this hybrid relaxed the defect straight from each supplied structure. At +1 and 0 that gave the state that counts, whose gain on relaxing is from there.", "With r²SCAN+rVV10, VASP also relaxed the states that are stable or nearly so in a larger supercell, of 128 atoms whose images lie 18.4 Å apart, and corrected them likewise. That changed their energies by −0.03 eV at +2, 0.00 eV at +1 and −0.01 eV at 0. In that cell they and the perfect crystal were last relaxed with four k-points in place of one, which by itself changed their energies by up to 0.01 eV. DD-RSH-CAM wasn't run in that cell, and its energies at those charges are given the same changes. Any other charge takes the change of the nearest one that was repeated.", "As the Fermi level rises through the gap, the defect's charge goes from +2 to 0. (+2/0) lies 1.73 eV above the valence-band top and 0.23 eV below the conduction-band bottom. It takes more than one electron at once, but there the charge +1 lies 0.09 eV higher, so near that a negative U isn't shown. No negative state was found to be stable in the gap.", "Counting from the valence-band top, the study from r²SCAN+rVV10's energies, in HSE06's gap of 1.6 eV, has (+2/0) at 1.38 eV. That puts (+2/0) 0.19 eV below HSE06's conduction-band bottom.", "At a charge of +2, it has 4 Te at 2.79 Å. At a charge of 0, it has 4 Te at 2.76 to 2.86 Å and 1 Cd at 2.83 Å, and one Cd atom has moved 2.9 Å away from it.", "The defect's own relaxation in DD-RSH-CAM gained 0.02 eV at +2, 0.01 eV at +1 and 0.01 eV at 0.", "The following capture's numbers are only for information, and aren't settled, since one of its two states isn't counted as stable. At a charge of 0 the defect can capture a hole from the valence-band top, which frees 1.65 eV. The atoms then move, by 3.8 amu^½ Å in mass-weighted distance, and give 0.23 eV to phonons, so the emission peaks at 1.41 eV. Of that relaxation, 0.05 eV is the correction for the cell's size, mostly for the ions' polarisation beyond it. The motion and its forces are only those within the cell. By the forces that set off that motion, the phonons' mean energy is 18 meV, and so the Huang–Rhys factor is 13. That makes the band 0.16 eV wide at half its height in the cold, and 0.26 eV at 300 K. The two states' parabolas cross 2.1 eV up, which is the classical barrier to capture without light. Any error in DD-RSH-CAM's gap passes into these energies. This capture is at the level (+1/0), 1.65 eV above the valence-band top and 0.32 eV below the conduction-band bottom. That isn't among the levels above, since the state at a charge of +1 misses being stable by 0.09 eV where it comes nearest. In that state, with one unpaired electron and 35% of the atoms' spin on one Cd, it has 4 Te at 2.71 to 2.83 Å and 1 Cd at 3.00 Å, and one Cd atom has moved 2.9 Å away from it."]}, "run_times": ["HSE06 single point, with a search for lower states, in our DFT code (54 atoms): 1,109 s on 8 vCPUs (Intel Xeon).", "HSE06 relaxation, with a search for lower states, in our DFT code, 5 runs (54 to 55 atoms): 184 to 888 s each on 8 vCPUs (AMD EPYC, Intel Xeon).", "HSE06 band edges of the host in our DFT code (2 atoms): 4 s on 16 vCPUs (AMD EPYC).", "DD-RSH-CAM single point, with a search for lower states, in our DFT code (54 atoms): 367 s on 8 vCPUs (AMD EPYC).", "DD-RSH-CAM relaxation, with a search for lower states, in our DFT code, 5 runs (54 to 55 atoms): 197 to 1,489 s each on 8 vCPUs (AMD EPYC, Intel Xeon).", "DD-RSH-CAM band edges of the host in our DFT code (2 atoms): 7 s on 16 vCPUs (AMD EPYC).", "HSE06 relaxation, with a search for lower states, in our DFT code, 2 runs (55 atoms): 14 to 17 s each on one H100.", "DD-RSH-CAM relaxation, with a search for lower states, in our DFT code, 3 runs (55 atoms): 21 to 24 s each on one H100.", "DD-RSH-CAM single point, with a search for lower states, in our DFT code (55 atoms): 19 s on one H100.", "HSE06 single point of a reference in our DFT code (2 atoms): 17 s on 8 vCPUs (AMD EPYC).", "r²SCAN+rVV10 single point, with a search for lower states, in our DFT code, 3 runs (54 to 55 atoms): 81 to 113 s each on 8 vCPUs (AMD EPYC, AMD EPYC 9755, Intel Xeon).", "r²SCAN+rVV10 single point of a reference in our DFT code (2 atoms): 4 s on 8 vCPUs (AMD EPYC)."]}